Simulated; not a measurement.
{"formula": "Rh2Cm5O12", "space_group": "C2/m", "property": "electric field gradients and quadrupole couplings", "method": {"name": "r²SCAN", "program": "dft", "known_error": "In our tests on 74 crystals, none a known magnet or with a U, 83 quadrupole couplings lay typically 10% from the measured ones, but small ones can be far off, and in four salts with nearly degenerate d orbitals Fe's Mössbauer splittings were mostly 1.6 to 3 times too large."}, "notes": ["The gradients are for atoms at rest. Vzz is the tensor's principal value of largest size. A coupling is the size of eQVzz/h, for the isotope's tabulated quadrupole moment Q (Stone, IAEA, INDC(NDS)-0833, 2021). A site's number counts its element's sites in the structure's order.", "Spin–orbit coupling is left out, which can move the gradients at and beside Cm. In our tests it moved some heavy elements' by next to nothing, and Bi's in Bi₂Se₃ by over half.", "The gradients are those of the magnetic state, whose order, uneven filling of the orbitals or slight distortion can give a site a gradient or an asymmetry that the structure's symmetry forbids. Where it makes a site's atoms differ, the largest is given. An NQR line leaves out the hyperfine field of that order, which would split it.", "The remaining notes are on the crystal's structure and ground state.", "Nearly all the compounds of Cm from which the hull is built are copies of like elements' compounds, so a missing competing phase is likelier than usual.", "Without a U, r²SCAN can turn an insulating oxide or halide with moments into a metal.", "The magnetic orders were compared without spin–orbit coupling, which is strong on Rh, and can change which is lowest.", "r²SCAN can give a metal moments that are too large, or that the real one lacks, and can choose the wrong order."], "caution": "Some of these results are doubtful; see the notes after them.", "values": {"sites": {"Rh": {"Vzz_1e21_V_per_m2": 5.73, "asymmetry": 0.34}, "Cm1": {"Vzz_1e21_V_per_m2": null}, "Cm2": {"Vzz_1e21_V_per_m2": null}, "Cm3": {"Vzz_1e21_V_per_m2": null}, "O1": {"Vzz_1e21_V_per_m2": -5.85, "asymmetry": 0.65, "Vzz_axis": "at 90° to its shortest bond (to Rh)", "isotope": "17O", "quadrupole_coupling_size_MHz": 3.62, "highest_NQR_line_MHz": 1.01}, "O2": {"Vzz_1e21_V_per_m2": -6.0, "asymmetry": 0.71, "Vzz_axis": "at 89° to its shortest bond (to Rh)", "isotope": "17O", "quadrupole_coupling_size_MHz": 3.71, "highest_NQR_line_MHz": 1.03}, "O3": {"Vzz_1e21_V_per_m2": 1.17, "asymmetry": 0.87, "Vzz_axis": "towards a neighbouring Cm", "isotope": "17O", "quadrupole_coupling_size_MHz": 0.722, "highest_NQR_line_MHz": 0.195}, "O4": {"Vzz_1e21_V_per_m2": 6.29, "asymmetry": 0.04, "Vzz_axis": "towards a neighbouring Rh", "isotope": "17O", "quadrupole_coupling_size_MHz": 3.89, "highest_NQR_line_MHz": 1.17}}}, "structure": {"cell": {"a": 12.579, "b": 5.987, "c": 7.37, "beta": 107.01}, "sites": [["Rh", "4g", 0, 0.2458, 0], ["Cm", "2c", 0, 0, 0.5], ["Cm", "4i", 0.3069, 0, 0.6449], ["Cm", "4i", 0.3079, 0, 0.1635], ["O", "4i", -0.0007, 0, 0.1771], ["O", "4i", 0.4994, 0, 0.1831], ["O", "8j", 0.1525, 0.2493, 0.5743], ["O", "8j", 0.1638, 0.2617, 0.0839]], "relaxed_in": "r²SCAN", "starting_structure": "a guess, made by putting other elements into another crystal's structure, with its cell estimated from like compounds, by learned potentials and a fit to DFT's volumes"}, "ground_state": {"method": "r²SCAN", "program": "dft", "energy_above_hull_meV_per_atom": 0, "magnetic_order": "ferrimagnetic"}, "notes_on_the_results": {"notes": ["In 10²¹ V/m², Vzz comes out as −35.1 (asymmetry 0.35) at Cm1, +5.44 (asymmetry 0.02) at Cm2 and +6.15 (asymmetry 0.57) at Cm3. That isn't given as a value, since the f shell may be partly filled, and this calculation can't be relied on for which of its orbitals are filled.", "By Löwdin's projections, O1's p orbital along the axis of Vzz holds 1.70 electrons, and the two across it 1.57 each on average; O2's p orbital along the axis of Vzz holds 1.70 electrons, and the two across it 1.60 each on average; O4's p orbital along the axis of Vzz holds 1.54 electrons, and the two across it 1.67 each on average. These counts move charge from anions to cations, so they compare only between sites with like neighbours, and to about 0.03 electron. In our tests an imbalance of under 0.2 electron followed the gradient poorly.", "At Rh, a coarser mesh of k-points may change the gradient by up to a quarter, or by 0.04 × 10²¹ V/m² where it is small.", "Where the asymmetry is near 1, Vzz's sign and axis say little."]}, "run_times": {"this_property": ["r²SCAN single point with electric field gradients, 2 runs (19 atoms, spin-polarised): 85 s (360 k-points) and 4.3 min (784 k-points) on 16 vCPUs (Intel Xeon).", "r²SCAN single point (19 atoms, 360 k-points, spin-polarised): 2.0 min on 16 vCPUs (Intel Xeon).", "Together these used 2.1 vCPU-hours."]}}